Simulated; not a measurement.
{"step": "cyclo[CH2CH2CH2CH2CH2CH2]* → cyclo[CH2CH2CH2CH2CH2CH]* + H*", "face": "tetragonal MoSi₂(110)", "about": "Part of a network of reactions for the thermal atomic layer deposition of MoSi2 on itself. The slab was cut from the crystal at rev-vdW-DF2's lattice (a = 3.215, c = 7.867 Å), and is 6.8 Å thick, with its lowest 50% of atoms held and Mo and Si outermost. In rev-vdW-DF2 its surface energy is 8% above that of the lowest face that was tried, (112), at chemical potentials midway between those of the film's equilibria with its two neighbouring solids. In rev-vdW-DF2's tests of this slab with Cl, CO and an adatom, a finer k-mesh than the energies' moved an energy of adsorption by up to 0.005 eV (0.2%), a wider cell (where the site was the same) by 0.007 eV (0.3%), and more held layers by 0.04 eV (2.1%), where the percentages are of those energies' mean size. The film is taken to be this form of the crystal, though it may grow in another, or be amorphous.", "method": "Plane-wave PAW DFT in our DFT code. rev-vdW-DF2 made the structures and vibrations, from starts that learned potentials proposed, and r²SCAN+rVV10, optB88-vdW and RPBE are single points on those structures. optB88-vdW is close kin to rev-vdW-DF2, so their agreement shows little, and RPBE has no dispersion, so it binds large fragments too weakly. A star marks what is adsorbed. Each fragment is alone in its cell on a clean face, where a film that grows is crowded and rough. Energies are electronic, with no zero-point energy unless they say so. The slab is Mo28Si56, with its lowest 42 atoms held, in a cell of 1.25 nm² by 27.5 Å, with a dipole correction. Its k-mesh is 2×2 shifted for structures and 3×3 for energies, which are extrapolated from a Gaussian smearing of 0.2 eV. Each energy had a search for lower electronic states. rev-vdW-DF2's also tested for a magnet, and the other methods have spin only where it found one. Wavenumbers are with the slab held still, so by the reduced mass the stretch of a bond to one of its atoms is too low, by up to about half where that atom is much the lighter. Reactants and products are each at their lowest found, and apart, from runs that aren't among those timed here. Free molecules and solids were relaxed in rev-vdW-DF2 too, in cells and meshes of their own, and each method has one cutoff for them and the slab. Atoms count as bonded within 1.22 times the sum of their covalent radii plus 0.1 Å, and hollows of different stacking aren't told apart.", "search": "The learned potential PET-MAD began 18 scans and 40 guesses with the bonds half made, and refined the lowest, which it also tried at 24 other places. Another learned potential climbed from 32 copies of the lowest tops. DFT tried 4 of the lowest paths, and a lower one may exist. Moves between sites and conformers are taken to be faster than the step. One calculator jumped between all these structures, which is the likely cause of any warning on its trajectory's energy.", "known_errors": ["Against 15 barriers of small molecules on Ru, Rh, Ir and NiAl, derived from measurements (three are those of functionals that match molecular beams, one of them RPBE), the mean absolute error was 0.41 eV (46% of the mean size) in rev-vdW-DF2, 0.50 (55%) in r²SCAN+rVV10, 0.35 (39%) in optB88-vdW and 0.16 (18%) in RPBE. On average rev-vdW-DF2 put the 7 from the gas 0.56 eV (77%) too low, the 5 splittings on the surface 0.29 eV (31%) too low and the 3 recombinations 0.28 eV (22%) too high. In rev-vdW-DF2, 29 differences between them of over 0.2 eV (0.87 on average) were 58% off, and 86% had the right sign. So rev-vdW-DF2 missed our pass mark (0.2 eV and 25%, with differences under 50% off and 85% right in sign). RPBE met it. Trends between faces are barely tested. No measured case had a halogen, a precursor or a large ligand, or was on Mo or a silicide.", "A random 162 steps were searched again on PET-MAD alone, about three times as hard and from another seed. In rev-vdW-DF2 its top was over 0.1 eV lower (about 14% of a typical barrier) in 24, and that much higher in 11. Only 10 of the lower ones were converged saddles that lead to the products, and those were at most 0.5 eV lower.", "As a test of the program alone, VASP made r²SCAN+rVV10 single points on the same structures for 1099 steps of smaller fragments without spin. Its barriers differed from our DFT code's by a mean 0.004 eV (0.6% of their mean size), and by at most 0.03."], "outcome": "The top is a saddle that was converged on DFT's forces, with a negative curvature along its mode. DFT relaxations from its two sides gave the structures before and after it. Those could stop at 0.05 eV/Å, so either may be a shelf and no true minimum.", "top_above_the_reactants_eV": {"rev-vdW-DF2": 1.04, "r²SCAN+rVV10": 1.14, "optB88-vdW": 1.13, "RPBE": 1.16, "range": "0.12 eV, 11% of their mean size (0.10 eV without RPBE)"}, "top_above_the_free_molecule_eV": {"rev-vdW-DF2": 0.38, "r²SCAN+rVV10": 0.42, "optB88-vdW": 0.38, "RPBE": 1.38, "range": "1.00 eV, 156% of their mean size (0.04 eV without RPBE)", "signs": "agree"}, "reaction_energy_eV": {"rev-vdW-DF2": 0.41, "r²SCAN+rVV10": 0.52, "optB88-vdW": 0.38, "RPBE": 0.79, "range": "0.41 eV, 78% of their mean size (0.14 eV without RPBE)", "signs": "agree"}, "rates": {"about": "By transition-state theory, at kT/h over the highest in free energy of the top and the two sides, with no tunnelling, diffusion or count of equivalent paths. Where two fragments meet, a constant is per site, and is to be multiplied by both coverages. The adsorbate's atoms vibrate harmonically on a rigid slab, with imaginary modes and those under 50 cm⁻¹ raised to that, which understates the entropy of what is loosely bound.", "°C": [200, 300, 400], "forward": {"rev-vdW-DF2_zero_point_change_to_the_top_eV": -0.15, "rev-vdW-DF2_prefactor_over_the_top_at_300_°C_per_s": "2.5e+12", "log10_rate_constant_per_s": {"rev-vdW-DF2": [2.8, 4.5, 5.7], "r²SCAN+rVV10": [1.8, 3.7, 5.0], "optB88-vdW": [1.9, 3.8, 5.1], "RPBE": [1.5, 3.5, 4.9], "range": [1.3, 1.0, 0.8], "range_without_RPBE": [1.0, 0.8, 0.7]}}, "backward": {"rev-vdW-DF2_zero_point_change_to_the_top_eV": 0.04, "rev-vdW-DF2_prefactor_over_the_top_at_300_°C_per_s": "1.3e+13", "log10_rate_constant_per_s": {"rev-vdW-DF2": [5.9, 7.2, 8.0], "r²SCAN+rVV10": [6.1, 7.3, 8.2], "optB88-vdW": [4.7, 6.2, 7.2], "RPBE": [8.7, 9.5, 10.1], "range": [4.0, 3.3, 2.9], "range_without_RPBE": [1.4, 1.1, 1.0]}}, "from_the_gas": {"about": "Of an ideal gas that is trapped at every collision, and then either leaves or takes this step, on 15 sites a nm².", "collisions_per_site_and_s_at_10_Pa": [8800.0, 8000.0, 7400.0], "log10_chance_per_collision": {"rev-vdW-DF2": [-6.2, -5.5, -5.1], "r²SCAN+rVV10": [-6.7, -6.0, -5.4], "optB88-vdW": [-6.2, -5.6, -5.1], "RPBE": [-16.9, -14.4, -12.6], "range": [10.7, 8.9, 7.5], "range_without_RPBE": [0.5, 0.5, 0.3]}}}, "in_rev-vdW-DF2": {"apart": {"cyclo[CH2CH2CH2CH2CH2CH2]*": "H to 1 Mo", "cyclo[CH2CH2CH2CH2CH2CH]*": "C to 1 Si; H to 1 Mo", "H*": "H to 1 Mo"}, "along_the_path": {"before": {"eV_against_the_top_on_the_structures_mesh": -0.94, "parting_C7–H8_Å": 1.14, "bonded": "H to 1 Mo"}, "top": {"eV_against_the_top_on_the_structures_mesh": 0.0, "parting_C7–H8_Å": 1.77, "bonded": "C to 1 Mo; H to 1 Mo and 1 Si"}, "after": {"eV_against_the_top_on_the_structures_mesh": -0.09, "parting_C7–H8_Å": 2.33, "bonded": "C to 1 Mo; H to 1 Mo and 1 Si"}}, "at_the_top": {"bonds_to_the_slab_Å": {"C7–Mo(s)": [2.45], "H8–Mo(s)": [1.77], "H8–Si(s)": [1.85]}, "own_bonds_Å": {"C1–C4": 1.54, "C4–C7": 1.53, "C7–C10": 1.53, "C10–C13": 1.54, "C1–C16": 1.53, "C13–C16": 1.53}, "bader_charge_e": -0.52, "bader_charges_e": {"C1": 0.04, "C4": 0.04, "C7": -0.2, "C10": 0.04, "C13": 0.04, "C16": 0.05}, "work_function_eV": {"clean": 4.45, "with_it": 4.26}, "d_band_centre_of_the_bonded_atoms_when_clean_eV": -0.11, "largest_move_of_a_slab_atom_Å": 0.1, "wavenumbers_cm-1": "530i 30 35 53 133 161 166 228 338 425 432 455 585 595 767 792 832 853 870 895 956 984 1013 1026 1056 1068 1135 1149 1230 1241 1244 1274 1306 1308 1314 1325 1333 1412 1419 1428 1435 1446 1687 2865 2869 2906 2910 2914 2925 2931 2945 2956 2958 2966", "structure_Å": "C1 0.00 0.00 4.63; H2 0.97 -0.19 5.11; H3 -0.61 -0.91 4.76; C4 0.21 0.25 3.13; H5 0.91 1.10 3.00; H6 0.70 -0.63 2.67; C7 -1.12 0.56 2.43; H8 -0.31 1.61 1.24; H9 -1.76 -0.33 2.48; C10 -1.84 1.72 3.10; H11 -2.82 1.90 2.63; H12 -1.26 2.66 2.97; C13 -2.04 1.47 4.60; H14 -2.72 0.61 4.74; H15 -2.53 2.35 5.06; C16 -0.71 1.18 5.30; H17 -0.06 2.07 5.24; H18 -0.87 0.98 6.37; Mo(s) -1.02 0.57 -0.02; Si(s) 0.68 2.58 0.01"}}, "notes": ["In RPBE the reactant lies above the free molecule at this structure, so that method's rates here mean little.", "No barrier was sought between the gas and its adsorbed state."], "run_times": ["a search for a fragment's poses with the learned potential PET-MAD (102 atoms): 848 s on 16 vCPUs (Intel Xeon).", "a search for a step's saddles with the learned potential PET-MAD (102 atoms): 536 s on 16 vCPUs (Intel Xeon).", "rev-vdW-DF2 search for a saddle and its ends in our DFT code, with the learned potential PET-MAD choosing the steps, 2 runs (102 atoms): 364 to 2,320 s each on 16 vCPUs (AMD EPYC, Intel Xeon).", "rev-vdW-DF2 relaxation of a slab in our DFT code (84 atoms): 23 s on 16 vCPUs (AMD EPYC).", "rev-vdW-DF2 single point on a slab in our DFT code, with a search for lower electronic states, 3 runs (84 to 102 atoms): 55 to 526 s each on 16 vCPUs (AMD EPYC, Intel Xeon).", "r²SCAN+rVV10 single point on a slab in our DFT code, with a search for lower electronic states, 2 runs (84 to 102 atoms): 185 to 256 s each on 16 vCPUs (AMD EPYC, Intel Xeon).", "optB88-vdW single point on a slab in our DFT code, with a search for lower electronic states, 2 runs (84 to 102 atoms): 57 to 98 s each on 16 vCPUs (AMD EPYC, Intel Xeon).", "RPBE single point on a slab in our DFT code, with a search for lower electronic states, 2 runs (84 to 102 atoms): 76 to 116 s each on 16 vCPUs (Intel Xeon).", "searches for saddles and their ends with a learned potential, and not DFT (102 atoms): 22 s on one shared H100.", "rev-vdW-DF2 force constants of an adsorbate by finite differences in our DFT code, 3 runs (102 atoms): 473 to 682 s each on 16 vCPUs (AMD EPYC)."]}